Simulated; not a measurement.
{"formula": "TiNb3N4", "space_group": "Pm-3m", "property": "surface energy and work function", "of": {"face": "(1 1 1)", "terminations": ["TiNb3, with 4 N at 1.26 Å beneath it as cut", "4 N, with TiNb3 at 1.26 Å beneath it as cut"]}, "method": {"name": "r²SCAN on a slab", "program": "dft", "known_error": "In our r²SCAN tests, work functions were 0.2 eV too low on average and up to 0.7 (37 faces of 16 crystals), and five elements' mean surface energies within 21% of measurement; compounds' are untested."}, "notes": ["The surface stress is rough: in our test on one face of a metal, it went from 0.8 to 1.9 N/m with the mesh and the thickness.", "The cut breaks 27.2 Nb–N (2.19 Å), 18.1 Nb–Nb (3.09 Å), 18.1 Ti–Nb (3.09 Å) and 9.1 Ti–N (2.19 Å) bonds per nm², for the two new faces together.", "The slab's two sides differ, so its energy and stress are their means, and any pair of numbers is in the order of the terminations.", "The slab is bare and stoichiometric. A learned potential (PET-OMat) chose its cut and starting positions, from which r²SCAN relaxed it, with its middle held. A reconstruction may have been missed, and no other thickness was tried."], "caution": "Some of these results are doubtful; see the notes after them.", "structure": {"cell": {"a": 4.373}, "sites": [["Ti", "1a", 0, 0, 0], ["Nb", "3c", 0, 0.5, 0.5], ["N", "1b", 0.5, 0.5, 0.5], ["N", "3d", 0.5, 0, 0]], "relaxed_in": "r²SCAN", "starting_structure": "an ordered model of a disordered alloy, made by putting other elements into a structure from the Materials Project or the Crystallography Open Database and relaxing it with the learned potential PET-OMat", "slab": {"atoms": 40, "thickness_A": 12.6, "surface_cell": {"a": 6.18, "b": 6.18, "gamma": 60.0}}}, "values": {"mean_surface_energy_J_per_m2": 2.52, "work_function_eV": [4.87, 5.55], "mean_tensile_surface_stress_averaged_over_directions_N_per_m": 0.6, "outer_atoms_move_out_from_slab_middle_A": [{"Ti": -0.15, "Nb": -0.09}, {"N": -0.25}]}, "ground_state": {"method": "r²SCAN", "program": "dft", "energy_above_hull_meV_per_atom": 178, "magnetic_order": "none"}, "notes_on_the_results": {"notes": ["Relaxed in a learned potential, the crystal itself gains a little by distorting, which may have lowered this surface energy by up to 0.19 J/m².", "Another cut of this face gives 2.37 J/m², as the mean of its two sides."]}, "run_times": {"this_property": ["The learned potential PET-OMat, first guess at the structure, which DFT may not use (8 atoms): 7 s on 4 vCPUs (AMD EPYC).", "The learned potential PET-OMat, screening and relaxations of candidate slabs, 4 runs (at most 112 atoms): from 37 s (1 face) to 51 s (7 faces) on 16 vCPUs (Intel Xeon), summing to 2.9 min.", "r²SCAN relaxation in a fixed cell, 5 runs (cell with vacuum): from 42 s (40 atoms, 36 k-points, 11 steps) to 4.3 min (64 atoms, 24 k-points, 8 steps) on 16 vCPUs, summing to 9.6 min.", "r²SCAN single point, 5 runs (cell with vacuum): from 27 s (40 atoms, 81 k-points) to 2.3 min (64 atoms, 81 k-points) on 16 vCPUs (AMD EPYC), summing to 7.0 min.", "r²SCAN single point, 4 runs (8 atoms): from 32 s (2,106 k-points) to 65 s (2,664 k-points) on 4 vCPUs (AMD EPYC), summing to 3.5 min.", "Together these used 5.4 vCPU-hours.", "These runs were for 5 cuts of its faces together."]}}